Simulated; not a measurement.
{"formula": "Ti2FeRhSb2", "space_group": "R3m", "property": "relaxed structure and formation energy", "method": {"name": "r²SCAN", "program": "dft", "known_error": "On magnetic metals in our tests, it missed measured formation enthalpies by 0.08 eV per atom and volumes by 2% on average. Its competing phases and elements may have used any of our builds. Put on one zero, their energies agreed within 0.13 meV per atom in nine of ten, but about one magnetic run in fifty ended in another state."}, "notes": ["A learned potential took the relaxation's first steps, and DFT finished it. No distortion of lower symmetry was looked for, except any that an order of spins or orbitals brings, so the crystal may be unstable against one.", "The values with spin–orbit coupling rest on a further run, with no atom moved and the spins started along c. All the others leave it out.", "The hull is built from a list of measured and predicted phases of these elements, in the same method. Most of those were relaxed by a learned potential and then loosely by DFT, which in a few left the potential's cell as it was.", "In our tests the cohesive energies of 22 transition metals missed by 0.4 eV per atom on average, and a compound carries its elements' errors in proportion.", "The states at the Fermi level are averaged over about 0.1 eV.", "A label such as Ti1 counts that element's sites, in the structure's order.", "Our list of phases has no other structure of this formula, so none was compared.", "r²SCAN puts the magnetic metals Cr, Fe and Co too low in energy beside many of their compounds, so one that has been made can seem unstable, most of all where that element is among its competing phases. In our tests, the formation energies of CoSb, Co₂P, Zr₂Co, HfCo₂, FeGe, FeSi and Cr₃Si lay about 0.1 to 0.2 eV per atom above measured ones, but those of Pt's alloys with Cr or Fe (CrPt₃, FePt, FePt₃ and Fe₃Pt) lay about as far below.", "r²SCAN can give a metal moments that are too large, or that the real one lacks, and can choose the wrong order."], "structure": {"cell": {"a": 4.254, "c": 21.157}, "sites": [["Ti", "3a", 0, 0, 0], ["Ti", "3a", 0, 0, 0.4957], ["Fe", "3a", 0, 0, 0.1232], ["Rh", "3a", 0, 0, 0.6246], ["Sb", "3a", 0, 0, 0.2437], ["Sb", "3a", 0, 0, 0.7498]], "relaxed_in": "r²SCAN", "before_relaxation": {"source": "a calculated one, made by putting other elements into a structure from the Materials Project or the Crystallography Open Database and relaxing it with the learned potential PET-OMat", "space_group": "R3m", "cell": {"a": 4.284, "c": 20.814}, "sites": [["Ti", "3a", 0, 0, 0], ["Ti", "3a", 0, 0, 0.4939], ["Fe", "3a", 0, 0, 0.1197], ["Rh", "3a", 0, 0, 0.6228], ["Sb", "3a", 0, 0, 0.2423], ["Sb", "3a", 0, 0, 0.7509]]}}, "values": {"formation_energy_eV_per_atom": -0.639, "energy_above_hull_meV_per_atom": 21, "cohesive_energy_eV_per_atom": 4.73, "band_gap_eV": 0.0, "states_at_fermi_level_per_eV_per_atom": 0.34, "unenhanced_sommerfeld_coefficient_mJ_per_K2_per_mol_of_atoms": 0.8, "density_g_per_cm3": 7.48, "volume_Å3_per_atom": 18.42, "magnetic_order": "antiferromagnetic", "kind_of_order_is_decided_in_this_method": true, "net_moment_μB_per_formula_unit": 0.0, "formation_energy_with_spin_orbit_eV_per_atom": -0.636, "band_gap_with_spin_orbit_eV": 0.0, "states_at_fermi_level_with_spin_orbit_per_eV_per_atom": 0.34, "dimensions_of_bonding": 3, "is_polar": true, "nearest_neighbours_Å": {"Fe–Sb": 2.55, "Ti–Fe": 2.59, "Ti–Rh": 2.61}, "neighbours": {"Ti1": "1 Fe at 2.61 Å, 3 Rh at 2.61 Å and 6 Sb (3 at 3.02 and 3 at 3.10 Å)", "Ti2": "3 Fe at 2.59 Å, 1 Rh at 2.73 Å and 6 Sb (3 at 2.97 and 3 at 3.00 Å)", "Fe": "4 Sb (1 at 2.55 and 3 at 2.60 Å) and 4 Ti (3 at 2.59 and 1 at 2.61 Å)", "Rh": "4 Ti (3 at 2.61 and 1 at 2.73 Å) and 4 Sb at 2.65 Å", "Sb1": "1 Fe at 2.55 Å, 3 Rh at 2.65 Å and 6 Ti (3 at 3.00 and 3 at 3.10 Å)", "Sb2": "3 Fe at 2.60 Å, 1 Rh at 2.65 Å and 6 Ti (3 at 2.97 and 3 at 3.02 Å)"}, "lowest_mixture_of_other_formulas": [{"formula": "TiRhSb", "space_group": "F-43m", "share_of_atoms": 0.5, "formation_energy_eV_per_atom": -0.941, "structure_is_by_analogy": true}, {"formula": "TiSb", "space_group": "P6_3/mmc", "share_of_atoms": 0.333, "formation_energy_eV_per_atom": -0.567, "structure_is_from": "the Materials Project"}, {"formula": "Fe", "share_of_atoms": 0.167}], "energy_above_that_mixture_meV_per_atom": 21}, "notes_on_the_results": {"notes": ["The formation energy is relative to ω-Ti (lower in r²SCAN than its usual form), ferromagnetic bcc Fe, fcc Rh and rhombohedral Sb."]}, "run_times": {"relaxation_and_ground_state": ["r²SCAN single point, 3 runs (6 atoms, spin-polarised): from 22 s (108 k-points) to 55 s (500 k-points, light settings) on 4 vCPUs (AMD EPYC), summing to 2.1 min.", "r²SCAN relaxation, 2 runs (spin-polarised): 13 s (6 atoms, 392 k-points, 7 steps) and 13 s (12 atoms, 196 k-points, 5 steps) on 16 vCPUs (AMD EPYC).", "r²SCAN single point, 6 runs: from 11 s (6 atoms, 500 k-points, light settings) to 41 s (6 atoms, 864 k-points, spin-polarised) on 4 vCPUs (AMD EPYC), summing to 2.4 min.", "r²SCAN single point, 10 runs (spin-polarised): from 10 s (12 atoms, 256 k-points, light settings) to 2.5 min (24 atoms, 400 k-points, light settings) on 16 vCPUs (AMD EPYC), summing to 5.9 min.", "r²SCAN single point with band energies (12 atoms, 432 k-points, bands at 111 k-points, spin-polarised): 28 s on 16 vCPUs (AMD EPYC).", "r²SCAN single point with density of states (12 atoms, 100 k-points, 800-point k-mesh for the density of states, spin-polarised): 15 s on 16 vCPUs (AMD EPYC).", "r²SCAN+SOC single point with density of states (12 atoms, 100 k-points, 800-point k-mesh for the density of states): 41 s on 16 vCPUs (AMD EPYC).", "Together these used 2.4 vCPU-hours."]}}